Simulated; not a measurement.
{"formula": "Ba2Cu3", "space_group": "R-3m", "property": "orbital make-up of the electronic states", "method": {"name": "r²SCAN, with Löwdin's projections of the states", "program": "our DFT code", "known_error": "In our tests on 61 crystals, our DFT code and VASP agreed within 0.05 eV on a centre and 1 point on a share nine times in ten, but another choice of orbitals often changes a share by 10 to 60% of itself, and typically moves a centre by 0.1 eV, or by 0.3 for an early metal's d and 0.7 for a metal's p."}, "notes": ["Our DFT code projects the states on free atoms' orbitals, made orthogonal by Löwdin's method, and our own script averages over energy, so counts and shares are approximate.", "A shell's centre is the mean energy of the middle 80% of its filled states, over all its element's atoms, and its marks are the means around their 10% and 90% points. Its count includes its share of the bonds, so a formally empty shell has one too.", "Energies are from the Fermi level, and states are counted down to −12 eV, or −17 for Ba 5p. A shell may have gaps between its marks, so its centre is a mean and needn't be a level. Weight in a distant band can pull a mark far out, and the centre too.", "Densities of states are of both spins, and are converged to about 5%, except beside narrow peaks and in dips. Those at the Fermi level are averaged over about 0.1 eV, so beside a steep edge they take in its tail.", "The empty d shell of Ba is projected on for the shares, and not for the counts.", "The d shell of Ba is wide enough to take in part of the neighbours' states, so its weight at the Fermi level can be too high.", "These states are calculated without spin–orbit coupling, which would split Ba 5p."], "caution": "Some of these results are doubtful; see the notes after them.", "structure": {"cell": {"a": 4.447, "c": 25.15}, "sites": [["Ba", "6c", 0, 0, 0.4146], ["Cu", "3a", 0, 0, 0], ["Cu", "6c", 0, 0, 0.1666]], "relaxed_in": "r²SCAN", "starting_structure": "a calculated one from the Alexandria database"}, "values": {"filled_shells": {"Ba 5p": {"electrons_per_atom": 6.0, "centre_eV": -13.96, "lower_mark_eV": -14.2, "upper_mark_eV": -13.8}, "Cu 3d": {"electrons_per_atom": 9.9, "centre_eV": -2.79, "lower_mark_eV": -3.3, "upper_mark_eV": -2.3}}, "states_at_the_fermi_level_per_eV_per_atom": 0.52, "mean_states_per_eV_per_atom_in_ranges_from_the_fermi_level": {"−1.5 to 0 eV": 0.33, "−0.3 to 0 eV": 0.57, "0 to 0.3 eV": 0.44, "0 to 1.5 eV": 0.92}, "shares_at_the_fermi_level_percent": {"Ba 5d": 55, "Cu 3d": 5, "the rest": 40}, "states_at_the_fermi_level_per_eV_per_atom_of_its_element": {"Ba 5d": 0.71, "Cu 3d": 0.048}}, "ground_state": {"method": "r²SCAN", "program": "our DFT code", "energy_above_hull_meV_per_atom": 116, "magnetic_order": "none"}, "notes_on_the_results": {"notes": ["Within 1.5 eV of the Fermi level the density of states, per eV and atom and averaged over about 0.1 eV, is highest (1.45) at the upper end of that range. Within 1.5 eV of the Fermi level it is lowest (0.20) at −0.85 eV.", "The rest of the states lies in shells that aren't named, such as most elements' outer s, or in no orbital, as between the atoms. At the Fermi level it is so large that the named shells are a poor description. Most metals' empty p shells aren't projected on, so their neighbours' counts and shares take in part of that weight."]}, "run_times": {"this_property": ["Our DFT code, r²SCAN single point with density of states, 2 runs (5 atoms, 9×9×9 k-mesh, 17×17×17 k-mesh for the density of states): 25 to 33 s each on 16 vCPUs (AMD EPYC).", "Of these, the runs added for the analysis of the shells (methods run: r²SCAN) used 8.8 vCPU-minutes.", "Of these, the runs added for the analysis of the Fermi level (methods run: r²SCAN) used 6.7 vCPU-minutes.", "A calculation may also rest on runs that weren't added for it."]}}